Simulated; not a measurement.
{"material": "NaNbO₃/YScO₃ on GdScO₃(001)", "family": "junctions of perovskite oxides", "design": {"substrate": "GdScO3", "face": "001", "first": "NaNbO3", "second": "YScO3"}, "junction": "NaNbO₃/YScO₃ on GdScO₃(001)", "structure": "perovskite", "substrate": "GdScO₃", "face": "(001)", "method": {"program": "dft", "version": "0.2.0 for most permittivities and relaxations of superlattices", "settings": "PAW at 520 eV. Each layer is relaxed in r²SCAN as a strained bulk crystal. Its band edges are those of a dielectric-dependent hybrid, which is PBE0 with its share of exact exchange set once to the inverse of the layer's electronic permittivity in r²SCAN. r²SCAN adds the shifts from a finer k-mesh and from spin–orbit coupling. The potentials at the atoms of an r²SCAN superlattice line up the two layers, whose middles are held while the interfaces relax, and the barriers are the mean of its two interfaces'."}, "check_against_measurements": {"summary": "The barrier for holes was compared with five measured junctions (Schafranek et al., 2011; Treske et al., 2015; Baniecki et al., 2017; Kim et al., 2019; Hoffmann et al., 2026), which are too few for a verdict. Two of the five are photoemission values that their authors think 0.3 and 0.4 eV too small, and two more junctions were left out since laboratories disagree. Its mean error was 0.58 eV in a value, more than the measured values' mean size of 0.34 eV, and 0.43 eV in a change between two junctions, which beats predicting no change (0.73 eV) only through one of the five. Two barriers calculated as 1.1 eV were measured as 0.16 and 0.30 eV, and one calculated as −0.54 eV as 0.15 eV. HSE06, which hadn't been chosen beforehand, did better on the same five, with 0.37 eV in a value and 0.16 eV in a change. The barrier for electrons did worse than predicting no change, with a mean error of 1.2 eV on six junctions, whose values were derived from valence offsets and gaps, or from tunnelling fits that their authors call underestimates (Kim et al., 2017 and 2019; Cho et al., 2021). Alloys and the gaps are unchecked.", "properties": {"barrier for holes": {"bar": "missed, with too few cases, an error in a change of 0.43 eV, against a bar of 0.35 and 0.73 for predicting no change, and an error in a value of 0.58 eV, against a bar of 0.17", "least_change_taken_as_resolved": "0.75 eV"}}, "failed": {"barrier for electrons": "an error in a change of 0.83 eV, against a bar of 0.13 and 0.27 for predicting no change"}}, "warnings": "An alloy is one small ordered cell, the interfaces are undoped, and the atoms don't vibrate. Whether a layer could be grown, or would relax its strain, separate or take another structure, is untested. Each bulk layer keeps a centre of inversion, so a ferroelectric is calculated unpolarised. The superlattice's free planes can polarise. In five junctions with a titanate, barring their moves in the plane changed the r²SCAN line-up by up to 0.05 eV. Relaxed in the DFT code's r²SCAN, eleven alloys' lattice constants lay from 0.1% below to 0.8% above the interpolated ones, so an alloy's strains can be out by that much. Two B cations in equal amounts are in rock-salt order, whose gap may be far from a random alloy's. The layers share an AO plane at one interface and a BO₂ plane at the other, and the barriers are the mean of the two. Those planes leave no charge even where the cations' valences differ, so any electron gas is left out.", "definitions": "The barrier for electrons is the second layer's conduction edge less the first's, and that for holes is the first's valence edge less the second's. Of the four methods, the last is the result, and the only one that the check against measurements speaks of. The substrate only sets the lattice in the plane. Strain is positive under tension, against a lattice that in an alloy is interpolated linearly between calculated ones.", "barriers_from_the_first_layer_into_the_second_eV": {"r²SCAN": {"electrons": 2.926, "holes": -0.304}, "HSE06": {"electrons": 3.26, "holes": -0.288}, "dielectric-dependent hybrid": {"electrons": 3.372, "holes": 0.007}, "that hybrid with spin–orbit coupling": {"electrons": 3.387, "holes": 0.004}}, "calculated_alignment": "between straddling and staggered, as one barrier is under 0.1 eV", "layers": [{"material": "NaNbO₃", "is_an_ordered_model_of_an_alloy": false, "strains_along_the_cell_vectors_in_the_plane_percent": [1.98, 1.98], "principal_strains_in_the_plane_percent": [1.98, 1.98], "strain_along_the_growth_percent": -0.49, "mean_bonds_A": {"Nb–O": 1.994}, "mean_B_O_B_angles_degrees": {"in the plane": 162.3, "across the plane": 156.3}, "electronic_permittivity_r2scan": 5.6, "share_of_exact_exchange": 0.179, "orbitals_of_the_edges_r2scan": {"valence": {"O 2p": 0.998}, "conduction": {"Nb 4d": 0.995}}, "gap_eV": {"r²SCAN": 2.233, "HSE06": 3.131, "dielectric-dependent hybrid": 3.275, "that hybrid with spin–orbit coupling": 3.26}, "structure_before_relaxing_A": {"symbols": ["O", "O", "O", "O", "O", "O", "O", "O", "O", "O", "O", "O", "Nb", "Nb", "Nb", "Nb", "Na", "Na", "Na", "Na"], "cell": [[5.601, 0.0, 0.0], [0.0, 5.601, 0.0], [0.0, 0.0, 7.675953]], "positions": [[1.260225, 1.540275, -0.191895], [4.060725, 1.260225, 0.191895], [1.540275, 4.340775, -0.191895], [4.340775, 4.060725, 0.191895], [0.280055, 0.0, 1.918988], [2.520445, 2.8005, 1.918988], [1.260225, 1.540275, 4.029872], [4.060725, 1.260225, 3.646081], [1.540275, 4.340775, 4.029872], [4.340775, 4.060725, 3.646081], [-0.280055, 0.0, 5.756964], [3.080555, 2.8005, 5.756964], [0.0, 0.0, 0.0], [2.8005, 2.8005, 0.0], [0.0, 0.0, 3.837976], [2.8005, 2.8005, 3.837976], [2.8005, 0.0, 1.918988], [0.0, 2.8005, 1.918988], [2.8005, 0.0, 5.756964], [0.0, 2.8005, 5.756964]]}, "structure_after_relaxing_A": {"symbols": ["O", "O", "O", "O", "O", "O", "O", "O", "O", "O", "O", "O", "Nb", "Nb", "Nb", "Nb", "Na", "Na", "Na", "Na"], "cell": [[5.601, 0.0, 0.0], [0.0, 5.601, 0.0], [0.0, 0.0, 7.728779]], "positions": [[1.31244, 1.486908, 7.445502], [4.11294, 1.313592, 0.283277], [1.48806, 4.287408, 7.445502], [4.28856, 4.114092, 0.283277], [0.403449, 0.038253, 1.932195], [2.397051, 2.838753, 1.932195], [1.31244, 1.486908, 4.147667], [4.11294, 1.313592, 3.581113], [1.48806, 4.287408, 4.147667], [4.28856, 4.114092, 3.581113], [5.197551, -0.038253, 5.796585], [3.203949, 2.762247, 5.796585], [0.0, -0.0, 0.0], [2.8005, 2.8005, 0.0], [-0.0, -0.0, 3.86439], [2.8005, 2.8005, 3.86439], [2.843556, -0.07244, 1.932195], [-0.043056, 2.72806, 1.932195], [2.757444, 0.07244, 5.796585], [0.043056, 2.87294, 5.796585]]}}, {"material": "YScO₃", "is_an_ordered_model_of_an_alloy": false, "strains_along_the_cell_vectors_in_the_plane_percent": [0.48, 0.48], "principal_strains_in_the_plane_percent": [0.48, 0.48], "strain_along_the_growth_percent": -0.16, "mean_bonds_A": {"Sc–O": 2.104}, "mean_B_O_B_angles_degrees": {"in the plane": 141.7, "across the plane": 136.4}, "electronic_permittivity_r2scan": 4.35, "share_of_exact_exchange": 0.23, "orbitals_of_the_edges_r2scan": {"valence": {"O 2p": 0.987, "Y 4d": 0.008}, "conduction": {"O 2p": 0.058, "Sc 3d": 0.826, "Y 4d": 0.115}}, "gap_eV": {"r²SCAN": 4.855, "HSE06": 6.103, "dielectric-dependent hybrid": 6.654, "that hybrid with spin–orbit coupling": 6.651}, "structure_before_relaxing_A": {"symbols": ["O", "O", "O", "O", "O", "O", "O", "O", "O", "O", "O", "O", "Sc", "Sc", "Sc", "Sc", "Y", "Y", "Y", "Y"], "cell": [[5.601, 0.0, 0.0], [0.0, 5.601, 0.0], [0.0, 0.0, 7.860178]], "positions": [[1.260225, 1.540275, -0.1965], [4.060725, 1.260225, 0.1965], [1.540275, 4.340775, -0.1965], [4.340775, 4.060725, 0.1965], [0.280056, 0.0, 1.965044], [2.520444, 2.8005, 1.965044], [1.260225, 1.540275, 4.126589], [4.060725, 1.260225, 3.733589], [1.540275, 4.340775, 4.126589], [4.340775, 4.060725, 3.733589], [-0.280056, 0.0, 5.895133], [3.080556, 2.8005, 5.895133], [0.0, 0.0, 0.0], [2.8005, 2.8005, 0.0], [0.0, 0.0, 3.930089], [2.8005, 2.8005, 3.930089], [2.8005, 0.0, 1.965044], [0.0, 2.8005, 1.965044], [2.8005, 0.0, 5.895133], [0.0, 2.8005, 5.895133]]}, "structure_after_relaxing_A": {"symbols": ["O", "O", "O", "O", "O", "O", "O", "O", "O", "O", "O", "O", "Sc", "Sc", "Sc", "Sc", "Y", "Y", "Y", "Y"], "cell": [[5.601, 0.0, 0.0], [0.0, 5.601, 0.0], [0.0, 0.0, 7.870057]], "positions": [[1.087603, 1.717777, 7.345707], [3.888103, 1.082723, 0.52435], [1.712897, 4.518277, 7.345707], [4.513397, 3.883223, 0.52435], [0.721046, 0.316679, 1.967514], [2.079454, 3.117179, 1.967514], [1.087603, 1.717777, 4.459379], [3.888103, 1.082723, 3.410679], [1.712897, 4.518277, 4.459379], [4.513397, 3.883223, 3.410679], [4.879954, -0.316679, 5.902543], [3.521546, 2.483821, 5.902543], [-0.0, -0.0, 0.0], [2.8005, 2.8005, 0.0], [0.0, -0.0, 3.935029], [2.8005, 2.8005, 3.935029], [2.883984, -0.31145, 1.967514], [-0.083484, 2.48905, 1.967514], [2.717016, 0.31145, 5.902543], [0.083484, 3.11195, 5.902543]]}}], "superlattice": {"thicknesses_A": {"NaNbO₃": 21.3, "YScO₃": 25.6}, "atoms_held": [1, 3, 6, 8, 11, 14, 17, 20, 23, 26, 29, 31, 34, 36, 39, 42, 45, 48, 51, 53, 56, 59, 63, 66, 70, 73, 76, 79, 82, 85, 89, 92, 95, 98, 102, 105, 108, 111, 115, 118], "structure_before_relaxing_A": {"symbols": ["O", "O", "O", "O", "O", "O", "O", "O", "O", "O", "O", "O", "O", "O", "O", "O", "O", "O", "O", "O", "O", "O", "O", "O", "O", "O", "O", "O", "O", "O", "O", "O", "O", "Nb", "Nb", "Nb", "Nb", "Nb", "Nb", "Nb", "Nb", "Nb", "Nb", "Nb", "Na", "Na", "Na", "Na", "Na", "Na", "Na", "Na", "Na", "Na", "Na", "O", "O", "O", "O", "O", "O", "O", "O", "O", "O", "O", "O", "O", "O", "O", "O", "O", "O", "O", "O", "O", "O", "O", "O", "O", "O", "O", "O", "O", "O", "O", "O", "O", "O", "O", "O", "O", "O", "O", "Sc", "Sc", "Sc", "Sc", "Sc", "Sc", "Sc", "Sc", "Sc", "Sc", "Sc", "Sc", "Sc", "Y", "Y", "Y", "Y", "Y", "Y", "Y", "Y", "Y", "Y", "Y", "Y", "Y"], "cell": [[5.601, 0.0, 0.0], [0.0, 5.601, 0.0], [0.0, 0.0, 46.831828]], "positions": [[1.31244, 1.486908, 46.54855], [1.31244, 1.486908, 7.445502], [1.31244, 1.486908, 15.174281], [4.11294, 1.313592, 8.012056], [4.11294, 1.313592, 15.740835], [1.48806, 4.287408, 46.54855], [1.48806, 4.287408, 7.445502], [1.48806, 4.287408, 15.174281], [4.28856, 4.114092, 8.012056], [4.28856, 4.114092, 15.740835], [0.403449, 0.038253, 1.932195], [0.403449, 0.038253, 9.660974], [0.403449, 0.038253, 17.389753], [2.397051, 2.838753, 1.932195], [2.397051, 2.838753, 9.660974], [2.397051, 2.838753, 17.389753], [1.31244, 1.486908, 4.147667], [1.31244, 1.486908, 11.876446], [1.31244, 1.486908, 19.605225], [4.11294, 1.313592, 3.581113], [4.11294, 1.313592, 11.309892], [4.11294, 1.313592, 19.038671], [1.48806, 4.287408, 4.147667], [1.48806, 4.287408, 11.876446], [1.48806, 4.287408, 19.605225], [4.28856, 4.114092, 3.581113], [4.28856, 4.114092, 11.309892], [4.28856, 4.114092, 19.038671], [5.197551, 5.562747, 5.796585], [5.197551, 5.562747, 13.525364], [3.203949, 2.762247, 5.796585], [3.203949, 2.762247, 13.525364], [3.203949, 2.762247, 21.254143], [-0.0, -0.0, -0.0], [-0.0, -0.0, 7.728779], [-0.0, -0.0, 15.457558], [2.8005, 2.8005, 7.728779], [2.8005, 2.8005, 15.457558], [-0.0, -0.0, 3.86439], [-0.0, -0.0, 11.593169], [-0.0, -0.0, 19.321948], [2.8005, 2.8005, 3.86439], [2.8005, 2.8005, 11.593169], [2.8005, 2.8005, 19.321948], [2.843556, 5.52856, 1.932195], [2.843556, 5.52856, 9.660974], [2.843556, 5.52856, 17.389753], [5.557944, 2.72806, 1.932195], [5.557944, 2.72806, 9.660974], [5.557944, 2.72806, 17.389753], [2.757444, 0.07244, 5.796585], [2.757444, 0.07244, 13.525364], [0.043056, 2.87294, 5.796585], [0.043056, 2.87294, 13.525364], [0.043056, 2.87294, 21.254143], [1.087603, 1.717777, 22.697306], [1.087603, 1.717777, 30.567363], [1.087603, 1.717777, 38.43742], [3.888103, 1.082723, 23.746006], [3.888103, 1.082723, 31.616063], [3.888103, 1.082723, 39.48612], [3.888103, 1.082723, 0.52435], [1.712897, 4.518277, 22.697306], [1.712897, 4.518277, 30.567363], [1.712897, 4.518277, 38.43742], [4.513397, 3.883223, 23.746006], [4.513397, 3.883223, 31.616063], [4.513397, 3.883223, 39.48612], [4.513397, 3.883223, 0.52435], [0.721046, 0.316679, 25.18917], [0.721046, 0.316679, 33.059227], [0.721046, 0.316679, 40.929284], [2.079454, 3.117179, 25.18917], [2.079454, 3.117179, 33.059227], [2.079454, 3.117179, 40.929284], [1.087603, 1.717777, 27.681035], [1.087603, 1.717777, 35.551092], [1.087603, 1.717777, 43.421149], [3.888103, 1.082723, 26.632335], [3.888103, 1.082723, 34.502392], [3.888103, 1.082723, 42.372449], [1.712897, 4.518277, 27.681035], [1.712897, 4.518277, 35.551092], [1.712897, 4.518277, 43.421149], [4.513397, 3.883223, 26.632335], [4.513397, 3.883223, 34.502392], [4.513397, 3.883223, 42.372449], [4.879954, 5.284321, 21.254142], [4.879954, 5.284321, 29.124199], [4.879954, 5.284321, 36.994256], [4.879954, 5.284321, 44.864313], [3.521546, 2.483821, 29.124199], [3.521546, 2.483821, 36.994256], [3.521546, 2.483821, 44.864313], [-0.0, -0.0, 23.221656], [-0.0, -0.0, 31.091713], [-0.0, -0.0, 38.96177], [2.8005, 2.8005, 23.221656], [2.8005, 2.8005, 31.091713], [2.8005, 2.8005, 38.96177], [2.8005, 2.8005, -0.0], [-0.0, -0.0, 27.156685], [-0.0, -0.0, 35.026742], [-0.0, -0.0, 42.896799], [2.8005, 2.8005, 27.156685], [2.8005, 2.8005, 35.026742], [2.8005, 2.8005, 42.896799], [2.883984, 5.28955, 25.18917], [2.883984, 5.28955, 33.059227], [2.883984, 5.28955, 40.929284], [5.517516, 2.48905, 25.18917], [5.517516, 2.48905, 33.059227], [5.517516, 2.48905, 40.929284], [2.717016, 0.31145, 21.254142], [2.717016, 0.31145, 29.124199], [2.717016, 0.31145, 36.994256], [2.717016, 0.31145, 44.864313], [0.083484, 3.11195, 29.124199], [0.083484, 3.11195, 36.994256], [0.083484, 3.11195, 44.864313]]}, "structure_after_relaxing_A": {"symbols": ["O", "O", "O", "O", "O", "O", "O", "O", "O", "O", "O", "O", "O", "O", "O", "O", "O", "O", "O", "O", "O", "O", "O", "O", "O", "O", "O", "O", "O", "O", "O", "O", "O", "Nb", "Nb", "Nb", "Nb", "Nb", "Nb", "Nb", "Nb", "Nb", "Nb", "Nb", "Na", "Na", "Na", "Na", "Na", "Na", "Na", "Na", "Na", "Na", "Na", "O", "O", "O", "O", "O", "O", "O", "O", "O", "O", "O", "O", "O", "O", "O", "O", "O", "O", "O", "O", "O", "O", "O", "O", "O", "O", "O", "O", "O", "O", "O", "O", "O", "O", "O", "O", "O", "O", "O", "Sc", "Sc", "Sc", "Sc", "Sc", "Sc", "Sc", "Sc", "Sc", "Sc", "Sc", "Sc", "Sc", "Y", "Y", "Y", "Y", "Y", "Y", "Y", "Y", "Y", "Y", "Y", "Y", "Y"], "cell": [[5.601, 0.0, 0.0], [0.0, 5.601, 0.0], [0.0, 0.0, 46.831828]], "positions": [[1.110298, 1.484249, 46.293531], [1.31244, 1.486908, 7.445502], [1.309074, 1.477859, 15.16284], [4.11294, 1.313592, 8.012056], [4.120687, 1.337105, 15.748964], [1.596585, 4.385872, 46.262618], [1.48806, 4.287408, 7.445502], [1.446498, 4.26171, 15.171792], [4.28856, 4.114092, 8.012056], [4.238878, 4.144216, 15.747217], [0.419883, 0.114302, 1.909481], [0.403449, 0.038253, 9.660974], [0.419179, 0.010509, 17.383039], [2.393465, 2.967815, 1.996303], [2.397051, 2.838753, 9.660974], [2.373295, 2.802842, 17.397139], [1.236971, 1.587739, 4.14693], [1.31244, 1.486908, 11.876446], [1.254855, 1.500991, 19.685586], [4.033778, 1.257869, 3.571779], [4.11294, 1.313592, 11.309892], [4.013802, 1.149487, 18.997856], [1.562216, 4.414833, 4.163558], [1.48806, 4.287408, 11.876446], [1.743365, 4.446036, 19.71489], [4.404302, 4.065193, 3.597537], [4.28856, 4.114092, 11.309892], [4.461191, 3.953477, 18.918288], [5.190462, 5.601067, 5.797945], [5.197551, 5.562747, 13.525364], [3.192155, 2.802909, 5.809013], [3.203949, 2.762247, 13.525364], [3.347248, 2.594923, 21.128452], [-0.094913, -0.04728, 0.057954], [0.0, 0.0, 7.728779], [0.135263, 0.018939, 15.431064], [2.8005, 2.8005, 7.728779], [2.937515, 2.804887, 15.48616], [0.025509, -0.149287, 3.896507], [0.0, 0.0, 11.593169], [-0.036993, 0.146608, 19.329485], [2.776933, 2.640831, 3.829994], [2.8005, 2.8005, 11.593169], [2.910946, 2.990544, 19.309621], [2.79357, 5.377218, 2.067063], [2.843556, 5.52856, 9.660974], [2.836514, 5.613203, 17.30846], [5.621945, 2.603674, 2.051672], [5.557944, 2.72806, 9.660974], [5.668233, 2.809036, 17.246502], [2.79235, -0.005173, 5.857654], [2.757444, 0.07244, 13.525364], [0.002816, 2.789249, 5.845247], [0.043056, 2.87294, 13.525364], [0.076782, 3.032063, 21.324115], [1.244194, 1.614822, 22.678256], [1.087603, 1.717777, 30.567363], [1.084436, 1.716021, 38.441237], [3.957418, 1.10476, 23.597521], [3.888103, 1.082723, 31.616063], [3.891482, 1.082697, 39.49323], [3.872772, 0.895594, 0.234347], [1.877311, 4.606339, 22.806731], [1.712897, 4.518277, 30.567363], [1.710522, 4.514392, 38.438776], [4.508996, 3.931336, 23.785954], [4.513397, 3.883223, 31.616063], [4.504523, 3.887095, 39.502206], [4.681999, 3.783888, 0.229852], [0.737157, 0.312871, 25.176354], [0.721046, 0.316679, 33.059227], [0.728978, 0.308234, 40.929034], [2.082266, 3.114095, 25.177064], [2.079454, 3.117179, 33.059227], [2.076504, 3.103663, 40.931598], [1.115586, 1.698137, 27.686724], [1.087603, 1.717777, 35.551092], [1.100408, 1.684506, 43.444565], [3.924436, 1.107386, 26.544776], [3.888103, 1.082723, 34.502392], [3.904705, 1.067302, 42.374012], [1.702977, 4.497081, 27.697164], [1.712897, 4.518277, 35.551092], [1.729028, 4.504232, 43.40807], [4.52967, 3.879295, 26.63914], [4.513397, 3.883223, 34.502392], [4.52595, 3.860105, 42.399627], [5.013645, 5.397386, 21.145838], [4.877124, 5.291015, 29.116708], [4.879954, 5.284321, 36.994256], [4.931466, 5.296909, 44.874839], [3.528892, 2.475571, 29.115556], [3.521546, 2.483821, 36.994256], [3.482355, 2.47846, 44.862218], [0.093348, -0.033982, 23.222219], [0.0, 0.0, 31.091713], [-0.000243, -0.003007, 38.959066], [2.780134, 2.824853, 23.232914], [2.8005, 2.8005, 31.091713], [2.797208, 2.796497, 38.962305], [2.85154, 2.804533, 0.01518], [0.012013, -0.000891, 27.140215], [0.0, 0.0, 35.026742], [0.022219, -0.022622, 42.881563], [2.810658, 2.805576, 27.144429], [2.8005, 2.8005, 35.026742], [2.793276, 2.777941, 42.89688], [2.92554, 5.300209, 25.093055], [2.883984, 5.28955, 33.059227], [2.891315, 5.276488, 40.93546], [5.506745, 2.489454, 25.169006], [5.517516, 2.48905, 33.059227], [5.509357, 2.477133, 40.929364], [2.741611, 0.38139, 21.374421], [2.706547, 0.309198, 29.12254], [2.717016, 0.31145, 36.994256], [2.69578, 0.287393, 44.889546], [0.091752, 3.114286, 29.104316], [0.083484, 3.11195, 36.994256], [0.067878, 3.069806, 44.893823]]}}, "run_times": ["r²SCAN relaxation of a strained layer in the DFT code, 4 runs (20 atoms): 40 to 67 s each on 16 vCPUs (AMD EPYC, Intel Xeon).", "r²SCAN bands and permittivity of a strained layer in the DFT code, 2 runs (20 atoms): 82 to 97 s each on 16 vCPUs (Intel Xeon).", "r²SCAN, HSE06, dielectric-dependent hybrid and spin–orbit levels of a strained layer in the DFT code, 2 runs (20 atoms): 91 to 204 s each on 16 vCPUs (AMD EPYC, Intel Xeon).", "r²SCAN relaxation of the superlattice (120 atoms): 318 s on 16 vCPUs (Intel Xeon)."]}